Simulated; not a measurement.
{"formula": "CrCo5", "space_group": "C2/m", "property": "Bader charges", "method": {"name": "r²SCAN, with Bader's analysis of the density", "program": "our DFT code", "known_error": "In our tests on over 100 crystals, our DFT code's and VASP's mean charges of an element differed by 0.01 e in the median, and by about 0.3 e at most, in perchlorates, where our DFT code's match a calculation with all the electrons."}, "notes": ["Sites are numbered by element in the order of the structure's list, and are given only where an element's atoms differ by 0.05 e or more.", "A Bader charge is not an oxidation state: in a salt it's usually smaller, and in an alloy it also counts how the atoms share the space.", "Our own script averages the atoms' charges, and gives any maximum of the density on a bond between two like atoms of a non-metal or metalloid to those atoms.", "Electrons between the atoms, as in an electride, count as an atom's unless the density has a maximum there.", "The remaining notes are on the crystal's structure and ground state.", "r²SCAN puts the magnetic metals Cr, Fe and Co too low in energy beside many of their compounds, so one that has been made can seem unstable, most of all where that element is among its competing phases.", "r²SCAN can give a metal moments that are too large, or that the real one lacks, and can choose the wrong order."], "structure": {"cell": {"a": 7.982, "b": 3.522, "c": 5.015, "beta": 109.11}, "sites": [["Cr", "2a", 0, 0, 0], ["Co", "2c", 0, 0, 0.5], ["Co", "4i", 0.3306, 0, 0.6603], ["Co", "4i", 0.3344, 0, 0.1735]], "relaxed_in": "r²SCAN", "starting_structure": "a calculated one from the Alexandria database"}, "values": {"mean_charges_e": {"Cr": 0.73, "Co": -0.15}, "charges_of_unlike_sites_e": {"Co1": -0.12, "Co2": -0.12, "Co3": -0.18}, "mean_basin_volumes_Å3": {"Cr": 10.0, "Co": 11.3}}, "ground_state": {"method": "r²SCAN", "program": "our DFT code", "energy_above_hull_meV_per_atom": 147, "magnetic_order": "ferrimagnetic"}, "run_times": {"this_property": ["Our DFT code, r²SCAN single point with Bader charges (6 atoms, 1,470 k-points, spin-polarised): 99 s on 16 vCPUs (Intel Xeon)."]}}